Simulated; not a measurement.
{"formula": "HfRuPtCu", "space_group": "Pmmm", "property": "relaxed structure and formation energy", "method": {"name": "r²SCAN", "program": "dft", "known_error": "On alloys and other crystals with few anions or none in our tests, it missed measured formation enthalpies by 0.05 eV per atom and volumes by 1.5% on average. Its competing phases and elements may have used any of our builds. Put on one zero, their energies agreed within 0.13 meV per atom in nine of ten, but about one magnetic run in fifty ended in another state."}, "notes": ["A learned potential took the relaxation's first steps, and DFT finished it. No distortion of lower symmetry was looked for, except any that an order of spins or orbitals brings, so the crystal may be unstable against one.", "The values with spin–orbit coupling rest on a further run, with no atom moved and the spins started along c. All the others leave it out.", "The hull is built from a list of measured and predicted phases of these elements, in the same method. Most of those were relaxed by a learned potential and then loosely by DFT, which in a few left the potential's cell as it was.", "In our tests the cohesive energies of 22 transition metals missed by 0.4 eV per atom on average, and a compound carries its elements' errors in proportion.", "The states at the Fermi level are averaged over about 0.1 eV.", "Our list of phases has no other structure of this formula, so none was compared.", "The magnetic orders were compared without spin–orbit coupling, which is strong on Ru, and can change which is lowest."], "caution": "Some of these results are doubtful; see the notes after them.", "structure": {"cell": {"a": 3.682, "b": 3.946, "c": 4.12}, "sites": [["Hf", "1a", 0, 0, 0], ["Ru", "1f", 0.5, 0.5, 0], ["Pt", "1d", 0.5, 0, 0.5], ["Cu", "1g", 0, 0.5, 0.5]], "relaxed_in": "r²SCAN", "before_relaxation": {"source": "a calculated one from the Alexandria database", "space_group": "Pmmm", "cell": {"a": 3.717, "b": 3.973, "c": 4.146}, "sites": [["Hf", "1a", 0, 0, 0], ["Ru", "1f", 0.5, 0.5, 0], ["Pt", "1d", 0.5, 0, 0.5], ["Cu", "1g", 0, 0.5, 0.5]]}}, "values": {"formation_energy_eV_per_atom": -0.603, "energy_above_hull_meV_per_atom": 75, "cohesive_energy_eV_per_atom": 6.16, "band_gap_eV": 0.0, "states_at_fermi_level_per_eV_per_atom": 0.76, "unenhanced_sommerfeld_coefficient_mJ_per_K2_per_mol_of_atoms": 1.78, "density_g_per_cm3": 14.93, "volume_Å3_per_atom": 14.97, "magnetic_order": "ferromagnetic", "kind_of_order_is_decided_in_this_method": true, "net_moment_μB_per_formula_unit": 0.4, "formation_energy_with_spin_orbit_eV_per_atom": -0.599, "band_gap_with_spin_orbit_eV": 0.0, "states_at_fermi_level_with_spin_orbit_per_eV_per_atom": 0.77, "dimensions_of_bonding": 3, "is_polar": false, "nearest_neighbours_Å": {"Hf–Ru": 2.7, "Pt–Cu": 2.7}, "neighbours": {"Hf": "4 Ru at 2.70 Å, 4 Pt at 2.76 Å and 4 Cu at 2.85 Å [cuboctahedron]", "Ru": "4 Hf at 2.70 Å, 4 Cu at 2.76 Å and 4 Pt at 2.85 Å [cuboctahedron]", "Pt": "4 Cu at 2.70 Å, 4 Hf at 2.76 Å and 4 Ru at 2.85 Å [cuboctahedron]", "Cu": "4 Pt at 2.70 Å, 4 Ru at 2.76 Å and 4 Hf at 2.85 Å [cuboctahedron]"}, "shortest_distances_of_other_pairs_Å": {"Hf–Hf": 3.68, "Ru–Ru": 3.68, "Pt–Pt": 3.68, "Cu–Cu": 3.68}, "lowest_mixture_of_other_formulas": [{"formula": "HfPt2Cu", "space_group": "I4/mmm", "share_of_atoms": 0.5, "formation_energy_eV_per_atom": -0.923, "structure_is_from": "OQMD"}, {"formula": "HfRu", "space_group": "Pm-3m", "share_of_atoms": 0.25, "formation_energy_eV_per_atom": -0.864, "structure_is_from": "the Materials Project"}, {"formula": "Cu", "share_of_atoms": 0.125}, {"formula": "Ru", "share_of_atoms": 0.125}], "energy_above_that_mixture_meV_per_atom": 75}, "notes_on_the_results": {"notes": ["The formation energy is relative to hcp Hf, hcp Ru, fcc Pt and fcc Cu.", "DFT often gives a metal weak moments that the real one lacks, so this one's may not be real."]}, "run_times": {"relaxation_and_ground_state": ["The learned potential PET-MAD, first guess at the structure, which DFT may not use (4 atoms): 9 s on 4 vCPUs (AMD EPYC).", "r²SCAN single point, 6 runs: from 6 s (4 atoms, 504 k-points, light settings) to 17 s (8 atoms, 252 k-points, spin-polarised, light settings) on 4 vCPUs, summing to 60 s.", "r²SCAN relaxation, 4 runs (4 atoms, 5 steps): from 7 s (640 k-points, spin-polarised) to 38 s (3,432 k-points, spin-polarised) on 16 vCPUs, summing to 73 s.", "r²SCAN single point, 6 runs (8 atoms, spin-polarised, light settings): from 27 s (288 k-points) to 88 s (252 k-points) on 4 vCPUs, summing to 6.4 min.", "r²SCAN single point with band energies (4 atoms, 3,432 k-points, bands at 564 k-points, spin-polarised): 16 s on 16 vCPUs (AMD EPYC).", "r²SCAN single point with density of states (4 atoms, 2,662 k-points, spin-polarised): 13 s on 16 vCPUs (AMD EPYC).", "r²SCAN+SOC single point with density of states (4 atoms, 2,662 k-points): 32 s on 16 vCPUs (AMD EPYC).", "Together these used 66 vCPU-minutes."]}}